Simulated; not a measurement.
{"formula": "Mo5Si3", "space_group": "I4/mcm", "property": "dilute substitutional solute", "of": {"solute": "P"}, "method": {"name": "r²SCAN supercell, relaxed in a fixed cell and corrected for its strain", "program": "dft", "known_error": "In pure non-magnetic metals, plain r²SCAN missed 22 measured heats of solution by 0.13 eV on average and up to 0.5, 32 changes of volume by 0.6 Å³ and up to 3.8, with transition metals' the worst, and 18 bindings with a vacancy by 0.07 eV and up to 0.2, and all three heats at saturation were 0.3 to 0.7 eV too high; no compound was checked."}, "notes": ["One atom of P took the place of one of Si or Mo in a supercell of 48 atoms that repeats every 9.6 Å, and the atoms were relaxed in the fixed cell. Each of four unlike sites was calculated.", "No site between the atoms was calculated. Each relaxation kept its starting symmetry, so a lower form with less would have been missed. Zero-point motion and the entropy of vibrations are left out.", "An element's sites are numbered in the order in which the structure lists them."], "structure": {"cell": {"a": 9.64, "c": 4.895}, "sites": [["Mo", "4b", 0, 0.5, 0.25], ["Mo", "16k", 0.0768, 0.2239, 0], ["Si", "4a", 0, 0, 0.25], ["Si", "8h", 0.1672, 0.6672, 0]], "relaxed_in": "r²SCAN", "starting_structure": "a measured one from the Crystallography Open Database"}, "values": {"replaces": "Si", "site": ["Si", "8h", 0.1672, 0.6672, 0], "heat_of_solution_from_its_element_eV": -0.71, "chemical_potential_of_the_replaced_atom_for_that_heat_from_its_element_eV": -0.75, "heat_of_solution_at_saturation_eV": 0.52, "change_of_volume_Å3_per_solute_atom": -1.4}, "ground_state": {"method": "r²SCAN", "program": "dft", "energy_above_hull_meV_per_atom": 0, "magnetic_order": "none"}, "notes_on_the_results": {"notes": ["Its heat of solution on Si2 is −0.71 eV, counted from black P (space group Cmce; measured enthalpies usually start from red P or else from white P, which lies higher), so dissolving it gives off heat. That is for the growth of the host that favours the solute most, with a chemical potential, counted from the element at 0 K, of −0.75 eV for Si, in equilibrium with solid Mo₃Si from the Materials Project. It would be −0.53 eV on Si1, 1.12 eV on Mo1 and 1.35 eV on Mo2, in the growth that favours each. So those differences aren't site preferences. In a growth in which the host is poorest in Si, the P prefers the site of Si2 to that of Mo1 by 1.94 eV. In a growth in which the host is poorest in Mo, the P prefers the site of Si2 to that of Mo1 by 1.63 eV. At saturation the heat on Si2 is 0.52 eV, with chemical potentials, counted from the elements at 0 K, of −1.23 eV for P and −0.75 eV for Si, in equilibrium with solid Mo₃Si from the Materials Project and solid MoP from the Materials Project. The higher that is, the less dissolves.", "Relaxing moves the nearest atoms: 10 Mo by 0.02 Å inwards on average. By the cell's stress and the host's bulk modulus, each atom of P would shrink the crystal by 1.4 Å³, or 10% of a mean atom's volume. No moment was put on the solute."]}, "run_times": {"this_property": ["Choice of a supercell: 2 s on 16 vCPUs (AMD EPYC).", "r²SCAN single point, 11 runs: from 40 s (48 atoms, 3×3×3 k-mesh, spin-polarised) to 2.1 min (48 atoms, 200 k-points) on 16 vCPUs (AMD EPYC), summing to 11 min.", "r²SCAN relaxation in a fixed cell, 8 runs (48 atoms, 3×3×3 k-mesh): from 20 s (3 steps) to 57 s (7 steps) on 16 vCPUs (AMD EPYC), summing to 4.2 min.", "Together these used 4.1 vCPU-hours.", "Its runs, timed or not, include those on the perfect crystal, but not any shared ones behind its elements' energies and its competing phases."]}}